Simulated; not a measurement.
{"formula": "Pd2HfAl", "space_group": "Fm-3m", "property": "sound speeds, the Debye temperature, and rough estimates of the thermal conductivity", "method": {"name": "Christoffel's equation for sound, starting from the crystal as relaxed in rVV10", "program": "VASP 6.6.1", "run_in": "rVV10", "by_quantity": ["Debye temperature, longitudinal speed of sound, transverse speed of sound: rVV10, from the elastic constants"], "in_general": "The elastic constants, from strained cells in the ground state's own method, give the speeds and the Debye temperature. Cahill's model gives the conductivity of a glass, and Slack's formula a rough one for the crystal, with no scattering calculated and the anharmonicity guessed from Poisson's ratio. In our test on 51 measured crystals, with r²SCAN's elastic constants, Slack's was typically off by a factor of 2.6, either way. The ground state's own program gives the stresses. Our own scripts fit the elastic constants to them, and apply the published formulas."}, "structure": {"cell": {"a": 6.463}, "sites": [["Pd", "8c", 0.25, 0.25, 0.25], ["Hf", "4a", 0, 0, 0], ["Al", "4b", 0.5, 0.5, 0.5]], "relaxed_in": "rVV10", "starting_structure": "a calculated one from the Materials Project"}, "values": {"longitudinal_sound_speed_of_a_polycrystal_in_km/s": 4.22, "shear_sound_speed_of_a_polycrystal_in_km/s": 1.45, "Debye_mean_of_the_sound_speeds_in_km/s": 1.64, "highest_sound_speed_in_any_direction_in_km/s": 4.31, "lowest_sound_speed_in_any_direction_in_km/s": 1.2, "acoustic_impedance_of_a_polycrystal_in_MRayl": 43.4, "Debye_temperature_from_the_elastic_constants_in_K": 190, "least_lattice_thermal_conductivity_at_300_K_by_Cahill's_model_in_W/(m_K)": 0.56, "lattice_thermal_conductivity_at_300_K_by_Slack's_formula_in_W/(m_K)": null}, "notes_on_the_results": {"notes": ["Sound, from the elastic constants by VASP's rVV10: in a polycrystal 4.22 km/s lengthwise and 1.45 in shear, from a bulk modulus of 154 GPa, a shear modulus of 21.6 GPa and a density of 10.29 g/cm³. Its acoustic impedance is 43.4 MRayl.", "The three waves' speeds in km/s are 4.11, 1.64 and 1.64 along a. Over all directions they range from 1.20 to 4.31.", "Debye temperature: 190 K, from a mean speed of 1.64 km/s, which is over the single crystal's directions and weights the slowest waves most.", "Cahill's model gives 0.56 W/(m K) at 300 K for the conductivity that its lattice would have as a glass, which is roughly the least that it could have.", "In rVV10 it is a metal, whose electrons carry and scatter heat, so Slack's estimate is left out."]}, "run_times": {"this_calculation": ["The learned potential PET-OMat, finite-difference Hessian to precondition DFT's relaxation, 2 runs (4 atoms): 7 s each on 4 vCPUs (Intel Xeon).", "VASP, rVV10 relaxation in a fixed cell for the elastic constants, 2 runs (4 atoms, 16×16×16 k-mesh): 12 min (4 steps) and 21 min (5 steps) on 16 vCPUs (Intel Xeon).", "Together these used 8.8 vCPU-hours."]}}